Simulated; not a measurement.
{"formula": "Zr5S4", "space_group": "I4/m", "property": "Bader charges", "method": {"name": "r²SCAN, with Bader's analysis of the density", "program": "our DFT code", "known_error": "In our tests on over 100 crystals, our DFT code's and VASP's mean charges of an element differed by 0.01 e in the median, and by about 0.3 e at most, in perchlorates, where our DFT code's match a calculation with all the electrons."}, "notes": ["Sites are numbered by element in the order of the structure's list, and are given only where an element's atoms differ by 0.05 e or more.", "A Bader charge is not an oxidation state: in a salt it's usually smaller, and in an alloy it also counts how the atoms share the space.", "Our own script averages the atoms' charges, and gives any maximum of the density on a bond between two like atoms of a non-metal or metalloid to those atoms.", "Electrons between the atoms, as in an electride, count as an atom's unless the density has a maximum there."], "structure": {"cell": {"a": 10.199, "c": 3.56}, "sites": [["Zr", "2a", 0, 0, 0], ["Zr", "8h", 0.2983, 0.3718, 0], ["S", "8h", 0.0617, 0.259, 0]], "relaxed_in": "r²SCAN", "starting_structure": "a calculated one from the Alexandria database"}, "values": {"mean_charges_e": {"Zr": 1.18, "S": -1.47}, "charges_of_unlike_sites_e": {"Zr1": 0.77, "Zr2": 1.28}, "mean_basin_volumes_Å3": {"Zr": 15.9, "S": 26.1}}, "ground_state": {"method": "r²SCAN", "program": "our DFT code", "energy_above_hull_meV_per_atom": 210, "magnetic_order": "none"}, "run_times": {"this_property": ["Our DFT code, r²SCAN single point with Bader charges (9 atoms, 648 k-points): 25 s on 4 vCPUs (AMD EPYC)."]}}